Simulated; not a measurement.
{"formula": "K4US5", "space_group": "I4", "property": "refractive index and optical absorption", "method": {"name": "r²SCAN with spin–orbit coupling, by independent particles, with the shift that would give HSE06's gap without the coupling, and without excitons, local fields or phonons", "program": "dft", "known_error": "In our tests it missed 15 measured gaps of compounds of Tl, Pb or Bi by 0.4 eV on average, mostly too low, and eight refractive indices were 4% too high."}, "notes": ["Each transition is smeared by 0.1 eV, which limits how well an onset is placed.", "The remaining notes are on the crystal's structure and ground state.", "The gap in r²SCAN+rVV10 is typically 20 to 30% too narrow, by our tests.", "With spin–orbit coupling a gap in r²SCAN+rVV10 is usually too narrow, so it needn't be nearer the real one than the gap without."], "caution": "Some of these results are doubtful; see the notes after them.", "structure": {"cell": {"a": 9.67, "c": 6.06}, "sites": [["K", "8c", 0.0913, 0.3046, 0], ["U", "2a", 0, 0, 0.4755], ["S", "2a", 0, 0, 0.051], ["S", "8c", 0.0832, 0.2455, 0.5011]], "relaxed_in": "r²SCAN+rVV10", "starting_structure": "a calculated one from the Alexandria database"}, "values": {"refractive_index_at_long_wavelengths": 2.12, "electronic_permittivity": 4.49, "refractive_index_at_589_nm": 2.42, "refractive_index_at_589_nm_by_polarisation": {"across c": 2.46, "along c": 2.34}, "birefringence_at_long_wavelengths": 0.081, "birefringence_at_589_nm": 0.121, "abbe_number": null, "onset_of_direct_absorption_at_1_per_μm_eV": 2.16, "onset_above_band_gap_eV": 0.2, "onset_of_direct_absorption_at_10_per_μm_eV": 2.65, "direct_absorption_at_589_nm_per_μm": 0, "efficiency_of_an_ideal_solar_cell_0.5_μm_thick_by_direct_absorption_percent": 16.7}, "ground_state": {"method": "r²SCAN+rVV10", "program": "dft", "energy_above_hull_meV_per_atom": 62, "magnetic_order": "none"}, "notes_on_the_results": {"notes": ["Every transition is moved up by 1.17 eV, which without the coupling would make the least direct gap 2.31 eV, as in HSE06. The coupling narrows r²SCAN's least direct gap by 0.15 eV, to 0.99 eV, which the shift makes 2.16 eV. It narrows r²SCAN's band gap by 0.23 eV, and the same change turns the 2.19 eV in HSE06 into 1.96 eV.", "Some polarisation reaches 1 per μm at 2.16 eV, and at 2.33 eV all of them do, a spread of 0.17 eV. By axis, it is first reached at 2.16 eV across c and 2.33 eV along c.", "Up to 9 eV, the mean ε₂, smoothed by 0.1 eV, has 5 peaks, of which the lowest in energy and the most prominent are 2.2 at 2.9 eV, 4.0 at 3.7 eV, 2.7 at 5.3 eV and 4.7 at 6.0 eV.", "The mean index rises by 0.2551 from 656 to 486 nm, for an Abbe number of 5.6, which doesn't count, since the crystal absorbs at or near those wavelengths.", "Sunlight (AM1.5G) offers 15.5 mA/cm² above the band gap of 1.96 eV, of which a film 500 nm thick on a mirror, with no reflection at its front, absorbs 11.0 by direct transitions. With only the radiative loss of a perfect absorber with that gap, a film's efficiency would be 16.7%. That is as uncertain as the absorption near the edge.", "Without the coupling, by the same functional and shift, absorption would reach 1 per μm at 2.47 eV, which is 0.28 eV above its band gap of 2.19 eV; the spread between polarisations would be 0.13 eV; the index at 589 nm would be 2.33; a film's efficiency would be 12.4%.", "With an empty 5f shell, the real absorption can begin far under HSE06's gap. UO₃'s begins about 1 eV under it (Wei et al., Chem. Sci. 16, 6744, 2025), and uranyl salts absorb from 2.5 eV (Skrodzki et al., Sci. Rep. 8, 11629, 2018), though our HSE06 gives UO₂F₂ a gap of 5.0 eV. The shift exceeds the unshifted direct gap with the coupling, so the strength of the absorption near the edge is uncertain. r²SCAN misplaces the f levels of uranium, so the transitions from or to them are unreliable.", "HSE06's own gap with the coupling is 1.79 eV, where this spectrum takes 1.96."]}, "run_times": {"this_property": ["r²SCAN single point, 2 runs (10 atoms): 21 s (32 k-points) and 23 s (160 k-points) on 4 vCPUs (Intel Xeon).", "r²SCAN single point with band energies, 2 runs (10 atoms, 32 k-points): 17 s (bands at 25 k-points) and 22 s (bands at 45 k-points) on 4 vCPUs (Intel Xeon).", "HSE06 single point with band energies (10 atoms, 81 k-points, bands at 4 k-points): 3.2 min on 16 vCPUs (Intel Xeon).", "r²SCAN+SOC single point with band energies (10 atoms, 32 k-points, with a search for the band edges over many further k-points): 8 s on 16 vCPUs (AMD EPYC).", "r²SCAN+SOC single point with independent-particle optics (10 atoms, 6×6×6 k-mesh, 18×18×18 k-mesh for the optics, 126 empty bands): 59 min on 32 vCPUs (Intel Xeon).", "r²SCAN single point with independent-particle optics (10 atoms, 6×6×6 k-mesh, 18×18×18 k-mesh for the optics, 103 bands): 2.5 min on 16 vCPUs (Intel Xeon).", "r²SCAN single point with independent-particle optics (10 atoms, 81 k-points, 103 bands, k·p interpolation between the k-points): 86 s on 4 vCPUs (Intel Xeon).", "Together these used 33 vCPU-hours."]}}